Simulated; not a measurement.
{"formula": "Sc6TeSe3", "space_group": "P2_1/m", "property": "relaxed structure and formation energy", "method": {"name": "r²SCAN", "program": "dft", "known_error": "On compounds other than oxides and halides in our tests, it missed measured formation enthalpies by 0.06 eV per atom and volumes by 1.6% on average. Its competing phases and elements may have used any of our builds. Put on one zero, their energies agreed within 0.13 meV per atom in nine of ten, but about one magnetic run in fifty ended in another state."}, "notes": ["The values with spin–orbit coupling rest on a further run, with no atom moved and the spins started along c. All the others leave it out.", "The hull is built from a list of measured and predicted phases of these elements, in the same method. Most of those were relaxed by a learned potential and then loosely by DFT, which in a few left the potential's cell as it was.", "In our tests the cohesive energies of 22 transition metals missed by 0.4 eV per atom on average, and a compound carries its elements' errors in proportion.", "The states at the Fermi level are averaged over about 0.1 eV.", "A label such as Sc1 counts that element's sites, in the structure's order.", "Our list of phases has no other structure of this formula, so none was compared.", "r²SCAN can give a metal moments that are too large, or that the real one lacks, and can choose the wrong order."], "caution": "Some of these results are doubtful; see the notes after them.", "values": {"formation_energy_eV_per_atom": -1.291, "energy_above_hull_meV_per_atom": 89, "cohesive_energy_eV_per_atom": 4.69, "band_gap_eV": 0.0, "states_at_fermi_level_per_eV_per_atom": 0.47, "unenhanced_sommerfeld_coefficient_mJ_per_K2_per_mol_of_atoms": 1.12, "density_g_per_cm3": 4.71, "volume_Å3_per_atom": 22.37, "magnetic_order": "ferromagnetic", "kind_of_order_is_decided_in_this_method": false, "net_moment_μB_per_formula_unit": 0.78, "formation_energy_with_spin_orbit_eV_per_atom": -1.288, "band_gap_with_spin_orbit_eV": 0.0, "states_at_fermi_level_with_spin_orbit_per_eV_per_atom": 0.48, "dimensions_of_bonding": 3, "is_polar": false, "nearest_neighbours_Å": {"Sc–Se": 2.63, "Sc–Te": 2.9}, "neighbours": {"Sc1": "3 Se (2 at 2.66 and 1 at 2.74 Å) and 3 Sc (1 at 3.31 and 2 at 3.48 Å)", "Sc2": "4 Se (1 at 2.63, 2 at 2.69 and 1 at 2.76 Å) and 4 Sc (2 at 3.60 and 2 at 3.69 Å)", "Sc3": "2 Se at 2.67 Å, 3 Te (2 at 2.92 and 1 at 2.93 Å) and 6 Sc (2 at 3.32, 2 at 3.47 and 2 at 3.58 Å)", "Sc4": "3 Se at 2.66 Å, 2 Te at 2.90 Å and 10 Sc at 3.38 to 3.80 Å", "Sc5": "3 Se (1 at 2.65 and 2 at 2.67 Å), 1 Te at 3.25 Å and 8 Sc at 3.31 to 3.80 Å", "Sc6": "3 Se (1 at 2.64 and 2 at 2.69 Å), 2 Te at 2.93 Å and 5 Sc (1 at 3.38, 2 at 3.47 and 2 at 3.60 Å) [ScSe₃Te₂ square pyramid]", "Te": "8 Sc at 2.90 to 3.25 Å", "Se1": "6 Sc (4 at 2.69, 1 at 2.74 and 1 at 2.76 Å)", "Se2 and Se3": "6 Sc at 2.63 to 2.67 Å"}, "lowest_mixture_of_other_formulas": [{"formula": "ScSe", "space_group": "P6_3/mmc", "share_of_atoms": 0.6, "formation_energy_eV_per_atom": -1.836, "structure_is_by_analogy": true}, {"formula": "Sc8Te3", "space_group": "C2/m", "share_of_atoms": 0.367, "formation_energy_eV_per_atom": -0.761, "structure_is_from": "the Materials Project"}, {"formula": "Sc", "share_of_atoms": 0.033}], "energy_above_that_mixture_meV_per_atom": 89}, "structure": {"cell": {"a": 11.432, "b": 3.799, "c": 11.263, "beta": 113.84}, "sites": [["Sc", "2e", 0.0361, 0.25, 0.3901], ["Sc", "2e", 0.1268, 0.25, 0.9498], ["Sc", "2e", 0.3919, 0.25, 0.5234], ["Sc", "2e", 0.5713, 0.25, 0.9125], ["Sc", "2e", 0.7197, 0.25, 0.2734], ["Sc", "2e", 0.7666, 0.25, 0.7533], ["Te", "2e", 0.4415, 0.25, 0.2873], ["Se", "2e", 0.0526, 0.25, 0.1541], ["Se", "2e", 0.3368, 0.25, 0.9076], ["Se", "2e", 0.7864, 0.25, 0.5279]], "relaxed_in": "r²SCAN", "before_relaxation": {"source": "a calculated one from the Alexandria database", "space_group": "P2_1/m", "cell": {"a": 11.403, "b": 3.798, "c": 11.431, "beta": 114.83}, "sites": [["Sc", "2e", 0.0441, 0.25, 0.4049], ["Sc", "2e", 0.1348, 0.25, 0.9813], ["Sc", "2e", 0.3976, 0.25, 0.529], ["Sc", "2e", 0.5666, 0.25, 0.9109], ["Sc", "2e", 0.7072, 0.25, 0.2707], ["Sc", "2e", 0.7772, 0.25, 0.7514], ["Te", "2e", 0.4298, 0.25, 0.2813], ["Se", "2e", 0.0349, 0.25, 0.1619], ["Se", "2e", 0.3283, 0.25, 0.9078], ["Se", "2e", 0.7802, 0.25, 0.5228]]}}, "notes_on_the_results": {"notes": ["DFT reaches this structure both by itself and after a learned potential has taken the relaxation's first steps. No distortion of lower symmetry was looked for, except any that an order of spins or orbitals brings, so the crystal may be unstable against one.", "Through its 0 to 3 Te and 2 to 4 Se, each Sc shares edges with 3 to 11 Sc, and corners with 9 to 14 Sc (Sc–Se/Te–Sc 83 to 177°).", "The formation energy is relative to hcp Sc (ferromagnetic in r²SCAN, unlike the real metal; the moments lower that metal by about 40 meV per Sc atom), trigonal Te and trigonal Se.", "The ScSe in the mixture lies 33 meV per atom below a measured form, which is in space group Fm-3m (COD 1537916).", "The magnetic order is undecided, since the lowest states are too close to rank with confidence."]}, "run_times": {"relaxation_and_ground_state": ["The learned potential PET-MAD, first guess at the structure, which DFT may not use (20 atoms): 11 s on 4 vCPUs (AMD EPYC).", "r²SCAN single point, 7 runs (20 atoms): from 44 s (84 k-points, light settings) to 2.5 min (100 k-points, spin-polarised, light settings) on 4 vCPUs (Intel Xeon), summing to 8.7 min.", "r²SCAN single point, 8 runs (spin-polarised): from 21 s (20 atoms, 96 k-points, light settings) to 2.1 min (40 atoms, 108 k-points) on 16 vCPUs, summing to 10 min.", "r²SCAN single point, 3 runs (spin-polarised): from 4 s (20 atoms, 216 k-points) to 5 s (40 atoms, 42 k-points, light settings) on one H100 GPU, summing to 14 s.", "r²SCAN relaxation, 3 runs (20 atoms, spin-polarised): from 43 s (40 k-points, 4 steps) to 4.8 min (100 k-points, 13 steps) on 16 vCPUs (AMD EPYC), summing to 9.5 min.", "r²SCAN single point with band energies (20 atoms, 216 k-points, bands at 165 k-points, spin-polarised): 87 s on 16 vCPUs (Intel Xeon 6975P-C).", "r²SCAN single point with density of states (20 atoms, 48 k-points, 384-point k-mesh for the density of states, spin-polarised): 93 s on 4 vCPUs (AMD EPYC).", "r²SCAN+SOC single point with density of states (20 atoms, 48 k-points, 384-point k-mesh for the density of states): 1.9 min on 16 vCPUs (AMD EPYC 9R45).", "Together these used 6.8 vCPU-hours and 14 s of an H100."]}}